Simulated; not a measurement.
{"formula": "Na4Ce3InS8", "space_group": "R-3m", "property": "band gap", "method": {"name": "HSE06, without phonons or spin–orbit coupling", "program": "dft", "known_error": "We have no test on such magnets, and in our tests on 44 magnetic insulators of 3d metals HSE06 missed the measured gap by 0.7 eV on average."}, "notes": ["Whether the gap is direct is left open, since the calculated cell is nearly 4 copies of a smaller one, whose bands it folds together.", "HSE06 with spin–orbit coupling isn't set up here for magnets.", "Spin–orbit coupling, which is left out, splits a partly filled f shell, and may change this gap markedly.", "The remaining notes are on the crystal's structure and ground state.", "r²SCAN leaves the 4f electron of trivalent Ce at the Fermi level, which can make an insulator a metal. A partly filled 4f shell has several states in r²SCAN, and a calculation can end in one that is up to 0.1 eV per atom above the lowest.", "r²SCAN can give a metal moments that are too large, or that the real one lacks, and can choose the wrong order."], "caution": "The crystal's structure or ground state is in some doubt; see the notes after the results.", "values": {"band_gap_eV": 1.49, "gap_type": null, "least_direct_gap_eV": null, "band_gap_with_spin_orbit_eV": null}, "structure": {"cell": {"a": 8.158, "c": 19.959}, "sites": [["Na", "3a", 0, 0, 0], ["Na", "9e", 0.5, 0, 0], ["Ce", "9d", 0.5, 0, 0.5], ["In", "3b", 0, 0, 0.5], ["S", "6c", 0, 0, 0.2452], ["S", "18h", 0.1597, 0.8403, 0.5773]], "relaxed_in": "r²SCAN", "starting_structure": "a calculated one from the Alexandria database"}, "ground_state": {"method": "r²SCAN", "program": "dft", "energy_above_hull_meV_per_atom": 35, "band_gap_eV": 0.0, "magnetic_order": "ferrimagnetic", "kind_of_order_is_decided_in_this_method": false}, "notes_on_the_results": {"notes": ["The structure was relaxed as a metal's, since r²SCAN leaves it no gap.", "The remaining notes are on the crystal's structure and ground state.", "The magnetic order is undecided, since the lowest states are too close to rank with confidence.", "The magnetic order is in doubt, since the runs that ranked the orders may have filled the orbitals differently."]}, "run_times": {"this_property": ["HSE06 single point with band energies, with its SCF unconverged, 2 runs (16 atoms, 50 k-points, bands at 8 k-points, spin-polarised): 2.5 to 3.9 min each on 32 vCPUs (Intel Xeon).", "PBEsol+U single point, with its SCF unconverged (16 atoms, 9 k-points, spin-polarised): 2.9 min on 4 vCPUs (Intel Xeon).", "PBEsol+U single point, 2 runs (16 atoms, 9 k-points, spin-polarised): 14 s to 4.5 min each on 4 vCPUs (Intel Xeon).", "PBEsol+U search for the lowest filling of the orbitals (16 atoms, 9 k-points, spin-polarised, light settings): 30 s on 4 vCPUs (Intel Xeon).", "HSE06 single point with band energies (16 atoms, 50 k-points, bands at 8 k-points, spin-polarised): 12 min on 32 vCPUs (Intel Xeon).", "Together these used 10 vCPU-hours."]}}